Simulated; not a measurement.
{"formula": "CaCrO(AsO4)", "space_group": "C2/c", "property": "phonon spectrum", "method": {"name": "harmonic phonons by finite displacements in r²SCAN+U", "program": "The DFT code for the forces and phonopy 4.13 for the interpolation, with our own scripts for the force constants and sums", "known_error": "In our tests of r²SCAN on magnetic insulators, mostly with a U, the highest optical frequency at Γ, without any longitudinal shift, was typically 1% from the measured one and at worst 35% (17 crystals), and the entropy, which lacks the spins' part, up to 22% too low (4)."}, "notes": ["The force constants are from frozen waves at 6 distinct wavevectors, on a superlattice that is at least 11 Å across.", "The LO–TO splitting is from Born charges and ε∞ found by perturbation theory with PBEsol+U, on the crystal as relaxed in PBEsol+U, with a U of 2.8 eV on Cr, so the longitudinal modes and the highest frequency are less sure than the rest.", "The sums over the modes are given whether or not the crystal survives to each temperature, and leave out anharmonicity, thermal expansion and the spins' part.", "An instability between the calculated wavevectors could be missed, as could a weak one to a uniform strain.", "The Debye temperature is that of a Debye spectrum with the same mean frequency, and can lie far from the usual one, which rests on the sound waves.", "The dispersion's lines are in the reciprocal axes of the conventional cell, and run from Γ up to the wave that doubles the primitive cell. A point with * is interpolated, which is least sure for the lowest branches, and can make a real mode imaginary. At ζ = 0 the longitudinal modes have their shift for that direction.", "Wavevectors q are in the reciprocal axes of the conventional cell. After ≡ comes the shortest equivalent one.", "The remaining notes are on the crystal's structure and ground state.", "In our tests on oxides, the gap in r²SCAN with a U missed measured ones by 0.5 eV on average, and was about as often too wide as too narrow.", "r²SCAN+U can choose the wrong magnetic order, or give one to a crystal that really has none."], "structure": {"cell": {"a": 6.677, "b": 8.818, "c": 7.062, "beta": 113.59}, "sites": [["Ca", "4e", 0, 0.3224, 0.25], ["Cr", "4a", 0, 0, 0], ["As", "4e", 0, 0.681, 0.25], ["O", "4e", 0, 0.075, 0.25], ["O", "8f", 0.1094, 0.2115, 0.6162], ["O", "8f", 0.181, 0.4362, 0.9255]], "relaxed_in": "r²SCAN+U (U = 1 eV on Cr)", "starting_structure": "a calculated one from the Alexandria database"}, "values": {"has_imaginary_modes": false, "highest_frequency_cm-1": 883, "optical_frequencies_at_gamma_cm-1": [74, 110, 118, 145, 170, 172, 178, 192, 200, 231, 244, 247, 249, 262, 272, 274, 276, 291, 308, 316, 317, 332, 341, 361, 389, 407, 415, 424, 430, 455, 476, 480, 488, 521, 535, 624, 725, 772, 786, 794, 807, 812, 823, 830, 870], "frequencies_at_zone_boundary_cm-1": {"q = (1/2, 1/2, 0)": [72, 98, 109, 129, 140, 142, 155, 162, 182, 186, 195, 196, 201, 211, 232, 243, 244, 250, 267, 283, 300, 308, 318, 329, 341, 350, 354, 390, 411, 430, 441, 448, 454, 473, 482, 495, 512, 567, 625, 730, 783, 795, 803, 810, 821, 825, 852, 879], "q = (1, 0, 0) ≡ (0, 1, 0)": [80, 89, 113, 133, 146, 148, 149, 151, 175, 195, 204, 209, 238, 240, 245, 246, 247, 255, 257, 259, 267, 309, 312, 321, 335, 360, 360, 411, 412, 413, 422, 451, 468, 468, 473, 487, 528, 555, 625, 721, 802, 804, 808, 813, 817, 825, 843, 874], "q = (0, 0, 1/2)": [83, 83, 87, 87, 135, 135, 147, 147, 188, 188, 200, 200, 226, 226, 239, 239, 255, 255, 294, 294, 312, 312, 322, 322, 333, 333, 377, 377, 419, 419, 431, 431, 454, 454, 480, 480, 526, 526, 727, 727, 778, 778, 803, 803, 827, 827, 875, 875], "q = (1/2, 1/2, 1/2)": [84, 108, 117, 121, 136, 137, 160, 180, 185, 188, 190, 196, 203, 217, 229, 235, 247, 276, 283, 297, 298, 315, 316, 324, 329, 354, 366, 377, 402, 422, 431, 442, 445, 466, 480, 482, 521, 540, 707, 729, 785, 791, 801, 816, 818, 829, 849, 883], "q = (1, 0, 1/2) ≡ (0, 1, 1/2)": [109, 109, 134, 134, 145, 145, 165, 165, 184, 184, 199, 199, 206, 206, 248, 248, 259, 259, 281, 281, 294, 294, 320, 320, 345, 345, 382, 382, 410, 410, 440, 440, 460, 460, 476, 476, 522, 522, 708, 708, 803, 803, 809, 809, 819, 819, 864, 864]}, "dispersion_cm-1": {"(ζ, 0, 0)": {"ζ = 0": [0, 0, 0, 74, 110, 119, 145, 170, 172, 178, 192, 209, 232, 244, 247, 249, 263, 272, 274, 276, 291, 313, 316, 317, 341, 361, 385, 389, 415, 424, 427, 430, 455, 476, 479, 519, 521, 535, 625, 725, 786, 794, 799, 807, 823, 830, 857, 870], "ζ = 1/2*": [80, 92, 103, 122, 136, 154, 162, 165, 173, 183, 189, 197, 212, 221, 223, 234, 250, 270, 270, 285, 288, 311, 317, 332, 343, 345, 361, 387, 415, 430, 439, 443, 448, 451, 484, 500, 535, 552, 625, 730, 788, 793, 806, 807, 819, 826, 861, 868], "ζ = 1": [80, 89, 113, 133, 146, 148, 149, 151, 175, 195, 204, 209, 238, 240, 245, 246, 247, 255, 257, 259, 267, 309, 312, 321, 335, 360, 360, 411, 412, 413, 422, 451, 468, 468, 473, 487, 528, 555, 625, 721, 802, 804, 808, 813, 817, 825, 843, 874]}, "(0, ζ, 0)": {"ζ = 0": [0, 0, 0, 74, 110, 118, 145, 170, 173, 178, 192, 200, 231, 244, 249, 250, 262, 272, 276, 291, 298, 308, 316, 317, 332, 341, 363, 407, 407, 415, 430, 455, 458, 479, 488, 493, 521, 574, 624, 725, 772, 794, 807, 812, 819, 830, 861, 870], "ζ = 1/2*": [40, 75, 94, 100, 140, 142, 152, 161, 180, 183, 193, 201, 206, 219, 244, 244, 260, 266, 271, 277, 289, 311, 315, 321, 342, 351, 354, 408, 409, 423, 436, 448, 460, 473, 481, 496, 515, 568, 625, 723, 783, 799, 806, 813, 817, 829, 860, 870], "ζ = 1": [80, 89, 113, 133, 146, 148, 149, 151, 175, 195, 204, 209, 238, 240, 245, 246, 247, 255, 257, 259, 267, 309, 312, 321, 335, 360, 360, 411, 412, 413, 422, 451, 468, 468, 473, 487, 528, 555, 625, 721, 802, 804, 808, 813, 817, 825, 843, 874]}, "(0, 0, ζ)": {"ζ = 0": [0, 0, 0, 74, 110, 142, 145, 170, 172, 179, 192, 200, 232, 244, 247, 249, 266, 272, 274, 276, 292, 309, 316, 317, 341, 346, 361, 389, 415, 424, 430, 431, 455, 476, 479, 488, 521, 535, 712, 725, 772, 786, 794, 807, 823, 830, 864, 870], "ζ = 1/4*": [40, 52, 86, 86, 121, 124, 152, 155, 182, 186, 195, 200, 228, 238, 238, 247, 257, 264, 282, 289, 296, 312, 316, 322, 343, 349, 356, 387, 415, 423, 424, 443, 450, 466, 480, 484, 523, 530, 718, 728, 774, 782, 799, 806, 825, 828, 869, 873], "ζ = 1/2": [83, 83, 87, 87, 135, 135, 147, 147, 188, 188, 200, 200, 226, 226, 239, 239, 255, 255, 294, 294, 312, 312, 322, 322, 333, 333, 377, 377, 419, 419, 431, 431, 454, 454, 480, 480, 526, 526, 727, 727, 778, 778, 803, 803, 827, 827, 875, 875]}}, "density_of_states": {"bin_width_cm-1": 50, "percent_of_modes": [0, 3, 9, 11, 10, 9, 10, 5, 9, 8, 3, 1, 1, 1, 3, 4, 9, 4]}, "mean_frequency_cm-1": 397, "mean_frequency_by_element_cm-1": {"Ca": 202, "Cr": 309, "As": 334, "O": 466}, "debye_temperature_of_the_mean_frequency_K": 762, "widest_gap_cm-1": 50, "branch_groups": [{"branches": 38, "range_cm-1": [0, 574], "kinetic_energy_percent": {"O": 56, "Ca": 16, "Cr": 15, "As": 13}}, {"branches": 2, "range_cm-1": [624, 744], "kinetic_energy_percent": {"O": 86, "Cr": 11}}, {"branches": 6, "range_cm-1": [772, 831], "kinetic_energy_percent": {"O": 87, "As": 12}}, {"branches": 2, "range_cm-1": [843, 883], "kinetic_energy_percent": {"O": 83, "As": 15}}], "zero_point_energy_meV_per_atom": 73.8, "vibrational_free_energy_meV_per_atom": {"50 K": 74, "100 K": 73, "200 K": 65, "298 K": 50, "600 K": -30, "1000 K": -190}, "vibrational_entropy_J_per_K_mol_atoms": {"50 K": 0.8, "100 K": 3.8, "200 K": 11.2, "298 K": 17.7, "600 K": 32.2, "1000 K": 44.2}, "isochoric_heat_capacity_J_per_K_mol_atoms": {"50 K": 2.2, "100 K": 7.1, "200 K": 14.3, "298 K": 18.2, "600 K": 22.7, "1000 K": 24.1}, "isochoric_specific_heat_at_298_K_J_per_g_K": 0.59, "mean_on_site_force_constant_N_per_m": {"Ca": 120, "Cr": 354, "As": 774, "O": 258}, "rms_displacement_along_one_axis_at_298_K_Å": {"Ca": 0.096, "Cr": 0.062, "As": 0.062, "O": 0.085}, "rms_displacement_along_one_axis_at_0_K_Å": {"Ca": 0.051, "Cr": 0.037, "As": 0.034, "O": 0.056}, "rms_displacement_by_axis_at_298_K_Å": {"Ca": {"a": 0.096, "b": 0.072, "c": 0.126}, "Cr": {"a": 0.064, "b": 0.063, "c": 0.059}, "As": {"a": 0.061, "b": 0.061, "c": 0.065}, "O": {"a": 0.082, "b": 0.084, "c": 0.088}}}, "ground_state": {"method": "r²SCAN+U", "program": "dft", "energy_above_hull_meV_per_atom": 45, "magnetic_order": "antiferromagnetic"}, "notes_on_the_results": {"notes": ["The optical frequencies at Γ are without the shift of the longitudinal modes, which takes none above the highest.", "The zone's boundary is listed only where a wave doubles the cell. The softest mode there has 48% of its kinetic energy on Ca, 22% on O, 15% on As and 15% on Cr, and moves the atoms mostly along c. Ca moves furthest.", "The forces are those of its calculated antiferromagnetic order at 0 K."]}, "run_times": {"this_property": ["r²SCAN+U single point, 123 runs (spin-polarised): from 19 s (32 atoms, 64 k-points) to 2.1 min (64 atoms, 32 k-points) on 16 vCPUs, summing to 1.7 h.", "PBEsol+U single point (32 atoms, 24 k-points, spin-polarised): 17 s on 4 vCPUs (AMD EPYC).", "PBEsol+U single point (32 atoms, 120 k-points, spin-polarised): 16 s on 16 vCPUs (AMD EPYC).", "PBEsol+U relaxation (32 atoms, 24 k-points, spin-polarised, 6 steps): 17 s on 16 vCPUs (AMD EPYC).", "PBEsol+U single point with band energies, 3 runs (32 atoms, 120 k-points, spin-polarised): from 22 s (bands at 15 k-points) to 43 s (bands at 77 k-points) on 16 vCPUs (AMD EPYC), summing to 96 s.", "PBEsol+U DFPT permittivity and Born charges with their ground state (32 atoms, 40 k-points, further k-points of its own for the field's response, spin-polarised): 1.7 min on 16 vCPUs (AMD EPYC).", "phonopy, phonon spectrum and thermal properties from given force constants (16 atoms): 10 s on 4 vCPUs (Intel Xeon).", "phonopy, phonon density of states from given force constants (16 atoms): 4 s on 4 vCPUs (Intel Xeon).", "phonopy, phonon dispersion from given force constants (16 atoms): 1 s on 4 vCPUs (Intel Xeon).", "Together these used 28 vCPU-hours."]}}